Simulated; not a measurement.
{"formula": "Ti8C5", "space_group": "R-3m", "property": "lattice thermal conductivity", "of": {"temperature_K": 600}, "method": {"name": "the phonons' Boltzmann equation with three-phonon, four-phonon and isotope scattering but none by electrons, and wave-like tunnelling between branches, on forces from r²SCAN", "program": "The DFT code, phono3py 4.13 and FourPhonon 1.3, with our own scripts for the force constants", "known_error": "In our test on six metals, against the lattice's part in published calculations that have the electrons' scattering, three came within 15% and three were about 2 to 4 times too high, and four carbides and nitrides that we checked for their high values were 4 to 9 times too high."}, "notes": ["The conductivity is a mean over directions, for the perfect lattice as it is at 0 K, whether or not that survives to this temperature.", "The force constants were fitted to the forces in 88 randomly displaced supercells, without the long-range forces of Born charges, which need a gap.", "In r²SCAN the crystal has no gap, or one of under 0.1 eV. Heat that electrons carry, which is most of a good metal's, is left out, and so is their scattering of phonons. In our test, InAs, InSb and black phosphorus, whose calculated gaps are under 0.1 eV, came within 13% of their measured conductivities. Cu, TiC and θ-TaN came within 15% of the lattice's part in published calculations that have that scattering, but W was 4 times as high. Al was about 2 to 3.5 times as high as published even without it. TiN, HfN, TaC and NbC, which were checked for their high values, were 4 to 9 times as high as published lattice parts.", "The strongest bonds set the cubic forces' share, which says little of a loosely held atom.", "The carriers' medians are weighted by the heat that each mode carries, and that of the free path needn't be the product of the other two. These medians follow whichever modes still carry the heat, so more scattering can raise them.", "Branches are counted from the lowest at each wavevector.", "The phonons' mesh has 729 wavevectors, and a listed mode's share of the heat is that of all its equivalent wavevectors together. The modes nearest Γ also stand for the longer waves that the mesh misses, so their shares, and those of the lowest frequencies, depend on the mesh.", "Tunnelling between branches is in the conductivity, and is left out of the shares of the heat and of the medians. Tunnelling isn't calculated again for any figure in grains, with one isotope or without four-phonon scattering.", "The grains' walls are taken to scatter every phonon.", "The heat capacity and the diffusivity too are the vibrations' alone.", "The supercells' electrons are smeared by 0.2 eV, which weakens any anomaly that comes from the Fermi surface.", "Wavevectors q are in the reciprocal axes of the conventional cell."], "caution": "Some of these results are doubtful; see the notes after them.", "structure": {"cell": {"a": 6.121, "c": 14.852}, "sites": [["Ti", "6c", 0, 0, 0.2442], ["Ti", "18h", 0.162, 0.838, 0.0877], ["C", "3a", 0, 0, 0], ["C", "3b", 0, 0, 0.5], ["C", "9d", 0.5, 0, 0.5]], "relaxed_in": "r²SCAN", "starting_structure": "a calculated one from the Materials Project"}, "values": {"conductivity_W_per_m_K": 19, "conductivity_by_axis_W_per_m_K": {"a": 22, "b": 22, "c": 13}, "isotopically_pure_conductivity_W_per_m_K": 20, "conductivity_in_100_nm_grains_W_per_m_K": 11, "lattice_thermal_diffusivity_mm2_per_s": 6.2, "isochoric_heat_capacity_MJ_per_m3_K": 3.07, "heat_carriers": {"median_free_path_nm": 56, "median_speed_km_per_s": 4.6, "median_lifetime_ps": 12, "percent_of_heat_capacity_that_carries_half_the_heat": 1.4}, "frequency_below_which_heat_is_carried_cm-1": {"50%": 134, "90%": 211}, "percent_of_heat_by_frequency_cm-1": {"0 to 50": 7, "50 to 75": 16, "75 to 100": 10, "100 to 125": 10, "125 to 150": 19, "150 to 175": 17, "175 to 200": 7, "200 to 225": 9, "225 to 250": 3, "over 250": 3}, "percent_of_heat_by_branch": {"1": 20, "2": 32, "3": 31, "4": 5, "5": 4, "6": 3, "7 to 39": 5}, "modes_that_carry_the_most_heat": [{"branch": 3, "at": "q = (1/9, 0, 0)", "equivalent_wavevectors": 6, "frequency_cm-1": 63, "speed_km_per_s": 8.9, "lifetime_ps": 34, "percent_of_heat": 5.1}, {"branch": 2, "at": "q = (1/9, 0, 0)", "equivalent_wavevectors": 6, "frequency_cm-1": 39, "speed_km_per_s": 5.5, "lifetime_ps": 49, "percent_of_heat": 2.9}, {"branch": 3, "at": "q = (1/9, 0, 1/3)", "equivalent_wavevectors": 6, "frequency_cm-1": 84, "speed_km_per_s": 7.8, "lifetime_ps": 26, "percent_of_heat": 2.8}, {"branch": 1, "at": "q = (1/9, 0, 0)", "equivalent_wavevectors": 6, "frequency_cm-1": 32, "speed_km_per_s": 4.6, "lifetime_ps": 50, "percent_of_heat": 2.1}, {"branch": 3, "at": "q = (2/9, 1/9, 0)", "equivalent_wavevectors": 12, "frequency_cm-1": 156, "speed_km_per_s": 7.0, "lifetime_ps": 14, "percent_of_heat": 1.7}, {"branch": 2, "at": "q = (0, 1/9, 1/3)", "equivalent_wavevectors": 6, "frequency_cm-1": 54, "speed_km_per_s": 5.2, "lifetime_ps": 34, "percent_of_heat": 1.7}, {"branch": 3, "at": "q = (2/9, 0, 1/3)", "equivalent_wavevectors": 6, "frequency_cm-1": 134, "speed_km_per_s": 7.7, "lifetime_ps": 21, "percent_of_heat": 1.7}, {"branch": 3, "at": "q = (2/9, 1/9, 1/3)", "equivalent_wavevectors": 12, "frequency_cm-1": 164, "speed_km_per_s": 6.7, "lifetime_ps": 14, "percent_of_heat": 1.6}], "heat_capacity_weighted_anharmonic_linewidth_percent_of_frequency": 1.1, "cubic_forces_at_classical_thermal_displacements_percent_of_harmonic": 16, "four_phonon_percent_of_heat_carrying_phonons_scattering": 3, "tunnelling_percent_of_conductivity": 1}, "ground_state": {"method": "r²SCAN", "program": "dft", "energy_above_hull_meV_per_atom": 21, "magnetic_order": "none"}, "notes_on_the_results": {"notes": ["Its phonons live so long that scattering by electrons, which is left out, may well dominate. So the conductivity may be several times too high, and fall too fast with temperature.", "The conductivity would be 4% higher without four-phonon scattering, and unchanged in the relaxation-time approximation.", "Our own correction for the longest sound waves, which phono3py's mesh samples poorly, gives 10% of the conductivity.", "A separate calculation of its harmonic spectrum, by frozen waves, found no imaginary mode at its own wavevectors.", "The remaining notes are on the crystal's structure and ground state.", "Learned potentials relaxed some other structures of this formula and put them higher, and DFT didn't calculate them, so one may still be lower."]}, "run_times": {"this_property": ["Drawing of randomly displaced supercells: 2 s on 4 vCPUs (AMD EPYC).", "r²SCAN single point, 92 runs: from 21 s (39 atoms, 36 k-points) to 2.5 min (65 atoms, 72 k-points) on 16 vCPUs, summing to 75 min.", "phono3py and FourPhonon, phonon Boltzmann transport with three-phonon scattering and randomly sampled four-phonon processes, after a fit of force constants to given forces (13 atoms, 729 three-phonon q-points): 4.0 min on 16 vCPUs (AMD EPYC).", "Together these used 21 vCPU-hours."]}}